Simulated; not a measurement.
{"film": "amorphous InGaZnO₄ of low density (4.75 g/cm³)", "defect": "an oxygen vacancy", "method": "Plane-wave PAW DFT in VASP 6.6.1, with the potentials In_d, Ga_d_GW, Zn, O and H, at 450 eV, in a periodic amorphous cell of about 72 metal atoms, made self-consistent at the one k-point (¼, ¼, ¼). Each run begins with a rough one in PBEsol, which in a charged cell gives a BRMIX warning, as it starts from neutral atoms. Every run is a single point at a structure that r²SCAN relaxed in our DFT code, in a cell that a learned potential had quenched. A defect's structure is a minimum from a search about one site. It needn't be the lowest there, nor its charge the stable one. The cell has one defect for about 100 O, and a uniform background cancels any charge. Its O are matched to the perfect film's by the least movement, which also names any vacant site, and a distance from the defect is from the nearest of that site and its H. r²SCAN and LAK are meta-GGAs, and HSE06 is a screened hybrid. A quadrupole coupling, as NMR sees it, is C_Q = eQV_zz/h, where V_zz is the largest principal value in size of the electric field gradient at the nucleus, with the atoms at rest and no spin. η is that tensor's asymmetry, from 0 to 1, and near 1 the sign of C_Q means little. Q is 2.85783 for ²H, −25.58 for ¹⁷O, 772 for ¹¹⁵In, 107 for ⁷¹Ga and 122 for ⁶⁷Zn, in mb (Pyykkö, Mol. Phys. 116, 1328, 2018), the last good to 8%. The cores are frozen, so their polarisation is left out. The atoms described are any H, any hydroxyl's O, the nearest metal to any H on metal and, where electrons are trapped, the nearby metal or pair of metals whose spheres gain most s electrons in r²SCAN. Beside an H, those must also match the metals that hold the electrons in our DFT code. If that leaves no O or no metal, the most changed one is added, which is that within 4 Å whose 1s level the defect moves most, up or down. In, Ga and Zn count as bonded to O within 2.65, 2.35 and 2.5 Å, and to H within 2.45, 2.2 and 2.25, and H to O within 1.3.", "film's_making": "The film is modelled by 8 cubic, periodic and stoichiometric cells of 168 atoms, with no surface and no hydrogen of their own. A learned potential cooled each from a melt, at 10 K/ps from 1,900 to 700 K, in a swollen box that it then released, which left it less dense, with wider voids. r²SCAN relaxed the cells to zero pressure, though a cube keeps a shear stress of about 1 GPa, and aged them: it put a vacancy (neutral, and +2) or a proton at each O, or a hydride beside each metal atom, relaxed, undid that and relaxed again, and kept any form that was over 0.04 eV lower with no O–O or metal–metal bond. A wider search can still find lower ones. A sputtered or ALD film isn't made so, and its structure may differ.", "known_errors": "Against PySCF's r²SCAN with all electrons in 11 small molecules, the gradients at In, Ga and Zn were on average 10 to 12% too small with the usual potentials, and 2 to 4% with semicore ones, which free the next s and p shells. With either they were about 4% too small at O, and 3% too large at H. In four cells of amorphous InGaZnO₄, semicore potentials raised In's by 10%, Ga's by 9% and Zn's by 4%. No value here is corrected for that. In five defects' cells with the usual potentials, a cutoff of 600 eV or four k-points moved an element's in r²SCAN by under 1% on average. No larger cell was tried, and no second code has repeated a film.", "lab_check": "Against seven measured couplings of Zn, Ga and O in crystalline oxides and hydroxides, r²SCAN's median miss was 20%, which misses our bar of 15%, LAK's 20% and HSE06's 18%. r²SCAN's were 20 to 26% too small at three Ga, 43% at the one Zn, and up to 17% too large at three O. With semicore potentials, which we tried afterwards, its median miss was 18%. We found none at In or H, or in a film.", "series": "Quadrupole couplings: oxygen vacancies in amorphous InGaZnO₄ of low density (4.75 g/cm³)", "cell": {"name": "cell 2, site 107", "atoms_with_no_defect": "In24 Ga24 Zn24 O96", "side_Å": 13.91, "film's_density_g/cm³": 4.75}, "charge": "+2", "metals_about_the_vacant_site_in_the_perfect_film": "InZn2", "atoms_within_4_Å_of_the_defect_or_described_below,_by_their_numbers_in_this_cell,_xyz_in_Å": "the vacant site: 0.00 0.00 0.00; In 7: -1.92 0.52 1.20; Zn 64: -0.58 -2.46 0.10; Zn 67: 1.83 1.05 -1.89; O 111: 0.39 -2.28 1.69; O 115: -2.12 -1.60 1.23; O 140: 2.47 -1.70 -0.20; O 112: -2.59 1.49 -0.41; O 84: 1.28 -0.61 -2.74; O 105: -0.94 0.14 3.02; Ga 29: 2.17 -1.79 1.60; O 150: 2.91 1.49 -0.50; O 151: -1.02 -2.78 -1.62; Ga 33: -0.96 -1.67 2.79; O 136: 2.96 -0.16 2.01; Ga 44: 2.53 -1.79 -2.02", "nuclei": [{"nucleus": "¹⁷O of atom 105", "is": "the most changed O within 4 Å", "neighbours_(and_how_many_O_each_metal_has)": "Ga at 1.82 Å (4 O), In at 2.10 Å (4 O), In at 2.23 Å (5 O)", "from_the_defect_Å": 3.16, "in_the_perfect_film": "Ga at 1.82 Å (4 O), In at 2.13 Å (5 O), In at 2.22 Å (5 O)", "moved_from_there_Å": 0.16, "in_the_perfect_film_in_r²SCAN": {"C_Q_MHz": -3.47, "η": 0.97}, "C_Q_MHz": {"r²SCAN": 4.41, "LAK": 4.19, "HSE06": 4.46}, "η": {"r²SCAN": 0.29, "LAK": 0.3, "HSE06": 0.28}}, {"nucleus": "⁶⁷Zn of atom 64", "is": "the most changed metal within 4 Å", "neighbours": "O at 1.80, 1.88 and 2.09 Å; nearest metal Ga at 2.83 Å", "from_the_defect_Å": 2.53, "in_the_perfect_film": "O at 1.87, 1.94, 2.01 and 2.18 Å; nearest metal Ga at 2.84 Å", "moved_from_there_Å": 0.62, "in_the_perfect_film_in_r²SCAN": {"C_Q_MHz": 31.5, "η": 0.86}, "C_Q_MHz": {"r²SCAN": -48.8, "LAK": -48.1, "HSE06": -52.1}, "η": {"r²SCAN": 0.73, "LAK": 0.76, "HSE06": 0.68}}], "other_atoms_within_4_Å": {"columns": "the atom (and its neighbours), its distance from the defect in Å, C_Q in MHz in the perfect film in r²SCAN, the same here in r²SCAN, LAK and HSE06, and η here in r²SCAN", "rows": ["In 7 (4 O, was 5 O) 2.32 411 469 456 498 0.65", "Zn 67 (3 O) 2.83 51.0 44.9 45.4 46.2 0.93", "O 111 (Ga2Zn) 2.87 4.24 4.83 4.44 4.97 0.06", "O 115 (InGaZn2) 2.92 1.97 1.14 1.07 1.21 0.42", "O 140 (InGa2) 3.01 -4.90 -5.23 -4.88 -5.43 0.58", "O 112 (In2Zn) 3.01 2.97 -4.46 -4.26 -4.60 0.69", "O 84 (InGaZn) 3.09 4.37 3.56 3.32 3.57 0.53", "Ga 29 (4 O) 3.24 23.6 22.9 22.7 23.6 0.35", "O 150 (InZn2) 3.31 5.76 4.83 4.39 4.98 0.78", "O 151 (InZn2) 3.37 6.26 5.96 5.38 6.14 0.14", "Ga 33 (4 O) 3.39 16.3 24.7 24.8 25.9 0.71", "O 136 (InGa2) 3.58 4.49 4.34 4.06 4.42 0.84", "Ga 44 (4 O) 3.70 -11.3 13.6 13.6 14.1 0.91"]}, "run_times": ["r²SCAN ground state, with core levels and field gradients, in VASP, 2 runs (167 to 168 atoms): 542 to 1,074 s each on 16 vCPUs (AMD EPYC, Intel Xeon).", "LAK ground state, with core levels and field gradients, in VASP (167 atoms): 1,057 s on 16 vCPUs (Intel Xeon).", "HSE06 ground state, with core levels and field gradients, in VASP (167 atoms): 2,665 s on 16 vCPUs (Intel Xeon)."]}